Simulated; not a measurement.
{"formula": "Sr21Co14O43", "space_group": "P-1", "property": "relaxed structure and formation energy", "method": {"name": "r²SCAN+U (U = 2.3 eV on Co)", "program": "dft", "known_error": "On oxides and halides with a U in our tests, it missed measured formation enthalpies by 0.03 eV per atom and volumes by 1% on average. Its competing phases and elements may have used any of our builds. Put on one zero, their energies agreed within 0.13 meV per atom in nine of ten, but about one magnetic run in fifty ended in another state."}, "notes": ["A learned potential took the relaxation's first steps, and DFT finished it. No distortion of lower symmetry was looked for, except any that an order of spins or orbitals brings, so the crystal may be unstable against one.", "The hull is built from a list of measured and predicted phases of these elements, in the same method. Most of those were relaxed by a learned potential and then loosely by DFT, which in a few left the potential's cell as it was.", "The energies of the metals with a U, and of O₂, F₂ and Cl₂, each have a shift that is fitted to measured formation enthalpies.", "A label such as Sr1 counts that element's sites, in the structure's order.", "The formation energy is relative to fcc Sr (ferromagnetic in r²SCAN, unlike the real metal; the moments lower that metal by about 8 meV per Sr atom), Co's fitted energy and O₂'s fitted energy.", "In our tests on oxides, the gap in r²SCAN with a U missed measured ones by 0.5 eV on average, and was about as often too wide as too narrow.", "r²SCAN+U can choose the wrong magnetic order, or give one to a crystal that really has none.", "With a U, an order of the d orbitals can distort a crystal far more than it really does."], "caution": "Some of these results are doubtful; see the notes after them.", "structure": {"cell": {"a": 8.659, "b": 11.728, "c": 11.761, "alpha": 116.95, "beta": 94.27, "gamma": 94.37}, "sites": [["Sr", "1a", 0, 0, 0], ["Sr", "2i", 0.0052, 0.1838, 0.8154], ["Sr", "2i", 0.1395, 0.71, 0.7109], ["Sr", "2i", 0.1421, 0.5345, 0.8935], ["Sr", "2i", 0.1443, 0.8951, 0.5345], ["Sr", "2i", 0.2816, 0.4321, 0.4316], ["Sr", "2i", 0.2893, 0.2495, 0.6085], ["Sr", "2i", 0.2897, 0.6086, 0.2518], ["Sr", "2i", 0.4249, 0.3265, 0.9632], ["Sr", "2i", 0.4333, 0.1452, 0.1438], ["Sr", "2i", 0.4332, 0.9652, 0.3285], ["Co", "2i", 0.0028, 0.4074, 0.595], ["Co", "2i", 0.1392, 0.3137, 0.1089], ["Co", "2i", 0.1417, 0.1076, 0.3114], ["Co", "2i", 0.285, 0.8241, 0.0374], ["Co", "2i", 0.2867, 0.0319, 0.8289], ["Co", "2i", 0.4291, 0.5439, 0.748], ["Co", "2i", 0.4307, 0.7447, 0.5434], ["O", "1g", 0, 0.5, 0.5], ["O", "2i", 0.0002, 0.3117, 0.6856], ["O", "2i", 0.0759, 0.7752, 0.9493], ["O", "2i", 0.0781, 0.4361, 0.2597], ["O", "2i", 0.0786, 0.2565, 0.4304], ["O", "2i", 0.0844, 0.9491, 0.7806], ["O", "2i", 0.1426, 0.0094, 0.4042], ["O", "2i", 0.1457, 0.4105, 0.0132], ["O", "2i", 0.2144, 0.9964, 0.1602], ["O", "2i", 0.2151, 0.165, 0.9966], ["O", "2i", 0.2273, 0.4889, 0.6644], ["O", "2i", 0.2298, 0.6665, 0.4895], ["O", "2i", 0.2821, 0.1306, 0.7354], ["O", "2i", 0.2868, 0.7435, 0.1373], ["O", "2i", 0.354, 0.7076, 0.8791], ["O", "2i", 0.3568, 0.8711, 0.6936], ["O", "2i", 0.3706, 0.3739, 0.2095], ["O", "2i", 0.3724, 0.2052, 0.3727], ["O", "2i", 0.4307, 0.841, 0.4465], ["O", "2i", 0.4315, 0.4483, 0.8434], ["O", "2i", 0.4903, 0.0792, 0.9117], ["O", "2i", 0.4997, 0.5938, 0.4189]], "relaxed_in": "r²SCAN+U (U = 2.3 eV on Co)", "before_relaxation": {"source": "a calculated one from the Materials Project", "space_group": "C2/m", "cell": {"a": 12.406, "b": 20.274, "c": 8.682, "beta": 98.66}, "sites": [["Sr", "2a", 0, 0, 0], ["Sr", "4g", 0, 0.1846, 0], ["Sr", "4i", 0.145, 0, 0.4311], ["Sr", "4i", 0.2924, 0, 0.8602], ["Sr", "4i", 0.4332, 0, 0.2768], ["Sr", "8j", 0.0695, 0.3189, 0.7152], ["Sr", "8j", 0.1442, 0.1823, 0.4288], ["Sr", "8j", 0.2127, 0.3189, 0.1438], ["Co", "4g", 0, 0.4049, 0], ["Co", "8j", 0.0746, 0.1017, 0.7129], ["Co", "8j", 0.1421, 0.398, 0.4313], ["Co", "8j", 0.2129, 0.1022, 0.1444], ["O", "2b", 0, 0.5, 0], ["O", "4g", 0, 0.3088, 0], ["O", "4h", 0, 0.084, 0.5], ["O", "4h", 0, 0.4144, 0.5], ["O", "8j", 0.0665, 0.1963, 0.714], ["O", "8j", 0.0768, 0.411, 0.2282], ["O", "8j", 0.0816, 0.0841, 0.2128], ["O", "8j", 0.1353, 0.0833, 0.916], ["O", "8j", 0.1446, 0.3026, 0.4335], ["O", "8j", 0.1554, 0.4113, 0.9234], ["O", "8j", 0.2096, 0.1977, 0.1422], ["O", "8j", 0.2099, 0.4155, 0.6324], ["O", "8j", 0.213, 0.0855, 0.6405]]}}, "values": {"formation_energy_eV_per_atom": -2.256, "energy_above_hull_meV_per_atom": 11, "band_gap_eV": 0.77, "density_g_per_cm3": 5.28, "volume_Å3_per_atom": 13.51, "magnetic_order": "antiferromagnetic", "kind_of_order_is_decided_in_this_method": false, "net_moment_μB_per_formula_unit": 0.0, "dimensions_of_bonding": 3, "is_polar": false, "nearest_neighbours_Å": {"Co–O": 1.81, "Sr–O": 2.42}, "neighbours": {"Sr1 and Sr10": "8 O at 2.54 to 2.62 Å [distorted SrO₈ cube]", "Sr2, Sr4, Sr5, Sr7 and Sr9": "9 O at 2.42 to 2.90 Å", "Sr3 and Sr6": "9 O at 2.58 to 2.69 Å", "Sr8 and Sr11": "9 O at 2.43 to 2.82 Å", "Co1": "6 O at 1.87 to 2.14 Å [CoO₆ octahedron, uneven bonds, angles 86 to 94°]", "Co2, Co3, Co4, Co5 and Co6": "5 O at 1.81 to 2.14 Å [CoO₅ square pyramid]", "Co7": "5 O at 1.82 to 1.93 Å [CoO₅ square pyramid]", "O1, O3, O6, O10, O11, O15, O16, O21 and O22": "2 Co at 1.85 to 2.07 Å (156 to 180° apart) and 4 Sr at 2.54 to 2.79 Å", "O2, O7, O8, O13, O14, O19 and O20": "1 Co at 1.81 to 1.93 Å and 5 Sr at 2.42 to 2.90 Å", "O4, O5, O12, O17 and O18": "2 Co (1 at 1.82 to 1.85 and 1 at 2.08 to 2.14 Å) (156 to 169° apart) and 4 Sr at 2.55 to 2.78 Å", "O9": "2 Co at 1.86 and 2.05 Å (153° apart) and 4 Sr at 2.55 to 2.86 Å"}, "shortest_distances_of_other_pairs_Å": {"Sr–Co": 3.12, "Sr–Sr": 3.57, "Co–Co": 3.76}, "lowest_mixture_of_other_formulas": [{"formula": "Sr3Co2O6", "space_group": "R-3c", "share_of_atoms": 0.752, "formation_energy_eV_per_atom": -2.286, "structure_is_from": "the Materials Project"}, {"formula": "Sr6Co5O15", "space_group": "R3", "share_of_atoms": 0.222, "formation_energy_eV_per_atom": -2.112, "structure_is_from": "the Materials Project"}, {"formula": "SrO", "space_group": "Fm-3m", "share_of_atoms": 0.026, "formation_energy_eV_per_atom": -3.05, "structure_is_from": "the Materials Project"}], "energy_above_that_mixture_meV_per_atom": 11}, "notes_on_the_results": {"notes": ["The crystal's relaxation began in space group C2/m with 78 atoms in the primitive cell, and didn't keep that symmetry.", "Through its 8 to 9 O, each Sr shares faces with 2 to 5 Sr and 0 to 4 Co, edges with 2 to 4 Sr and 0 to 8 Co, and corners with 8 to 9 Sr and 0 to 1 Co. Through its 5 to 6 O, each Co shares faces with 4 to 8 Sr, edges with 0 to 4 Sr, and corners with 1 Sr and 4 to 5 Co (Co–O–Co 153 to 180°).", "Another structure of this formula, one from the Materials Project in space group C2/m, lies 1 meV per atom above the crystal, which counts as a tie, and has nearly the same volume.", "Occupations of the d shells' natural orbitals, out of 1 for each spin, with U = 2.3 eV on Co: Co1, majority 1.00 × 3, 0.98, 0.97 and minority 1.00, 0.42, 0.21, 0.19, 0.18; Co4, majority 1.00 × 3, 0.99, 0.98 and minority 0.99, 0.36, 0.34, 0.20, 0.17; Co5, majority 1.00 × 3, 0.99, 0.96 and minority 0.99, 0.41, 0.24, 0.23, 0.19; Co6, majority 1.00 × 3, 0.99, 0.97 and minority 0.99, 0.42, 0.24, 0.22, 0.18. Other sites are left out.", "The electrons with a U may settle in several states, and this is the lowest that a search found in this cell. The orbitals with a U have less symmetry than the starting structure, and the atoms were free to follow.", "Whether the band gap is direct is left open, since the calculated cell is nearly 7 copies of a smaller one, whose bands it folds together."]}, "run_times": {"relaxation_and_ground_state": ["The learned potential PET-OMat, first guess at the structure, which DFT may not use (78 atoms): 16 s on 4 vCPUs (Intel Xeon).", "r²SCAN+U single point, 94 runs: from 35 s (78 atoms, 8 k-points, spin-polarised, light settings) to 27 min (78 atoms, 30 k-points, spin-polarised, light settings) on 16 vCPUs, summing to 8.2 h.", "r²SCAN+U search for the lowest filling of the orbitals, 4 runs (78 atoms, spin-polarised, light settings): from 7.9 min to 82 min (both of those: 4 k-points) on 16 vCPUs, summing to 3.7 h.", "r²SCAN+U relaxation, 15 runs: from 2.9 min (78 atoms, 45 k-points, spin-polarised, 7 steps) to 1.9 h (156 atoms, 24 k-points, spin-polarised, 32 steps) on 16 vCPUs, summing to 7.7 h.", "r²SCAN+U single point, 13 runs (spin-polarised): from 4.4 min (78 atoms, 12 k-points) to 47 min (78 atoms, 30 k-points, light settings) on 16 vCPUs, summing to 4.3 h.", "r²SCAN+U single point, 8 runs (spin-polarised): from 14 min (156 atoms, 15 k-points, light settings) to 65 min (78 atoms, 45 k-points) on 32 vCPUs, summing to 3.8 h.", "r²SCAN+U single point, with its SCF unconverged, 2 runs (78 atoms, spin-polarised): 32 min (30 k-points, light settings) and 1.7 h (45 k-points) on 16 vCPUs (Intel Xeon).", "r²SCAN+U relaxation (156 atoms, 24 k-points, spin-polarised, 11 steps): 2.0 h on 32 vCPUs (Intel Xeon).", "r²SCAN+U single point with band energies, 3 runs (78 atoms, 24 k-points, spin-polarised): from 5.7 min (bands at 34 k-points) to 11 min (bands at 117 k-points) on 16 vCPUs (Intel Xeon), summing to 24 min.", "Together these used 613 vCPU-hours."]}}